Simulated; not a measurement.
{"title": "On α-AlF₃(01-12) at its fivefold site, one Al atom takes 2 H in exchange for the surface's halide", "sort": "ligand exchange", "process": "A model of a step in thermal atomic layer etching. Materials and reagents are varied systematically, so this pair needn't be a known or workable etch.", "surface": "α-AlF₃(01-12) at its fivefold site. The reacting atom is one of the top Al atoms, chosen for its low coordination. It starts with 5 F as neighbours, of which no F is terminal.", "notation": "Each energy is that of its equation's right side less the left, so it's negative where energy is released. What isn't in square brackets is a gas.", "series": [{"series": "On fluorides and fluorinated surfaces, a metal atom takes 2 H in exchange for the surface's halide", "what_changes": "the surface", "here": "α-AlF₃(01-12) at its fivefold site"}, {"series": "On surfaces of AlF₃, a metal atom takes 2 H in exchange for the surface's halide", "what_changes": "the face or the site", "here": "α-AlF₃(01-12) at its fivefold site"}, {"series": "On the fivefold site of the (01-12) face of a trifluoride of corner-sharing octahedra, a metal atom takes 2 H in exchange for the surface's halide", "what_changes": "the compound", "here": "AlF₃"}, {"series": "On α-AlF₃(01-12) at its fivefold site, one Al atom takes 2 of an anionic ligand in exchange for the surface's halide", "what_changes": "the ligand", "here": "H"}, {"series": "On α-AlF₃(01-12) at its fivefold site, one Al atom takes one H after another", "what_changes": "their number", "here": 2}], "method": {"slab": "The slab was cut from the crystal, at r²SCAN+rVV10's lattice, as a stoichiometric and nonpolar one whose ending the learned potential PET-MAD chose. Both its sides were relaxed in r²SCAN+rVV10 before its lowest atoms were held. For this record DFT relaxed all but the 56 held atoms of the slab's 192 (Al₄₈F₁₄₄), in a periodic cell of 13.87 by 13.87 Å at 88° (1.92 nm²) that is 30 Å high.", "dft": "Plane-wave PAW DFT in our DFT code, with a cutoff of 570 eV (around which the plane waves fade out), the Γ point alone, Gaussian smearing of 0.02 eV and a dipole correction. Each gas is one molecule in a box, at the same cutoff. Structures were converged on r²SCAN+rVV10's own forces, to 0.03 eV/Å unless a doubt says otherwise, by our optimiser, in which a learned potential only chooses the next point. Each energy is then a single point with a search for lower electronic states, magnetic ones included. The values in HSE06-D3(BJ), rev-vdW-DF2, RPBE and ωB97M-V are such single points on r²SCAN+rVV10's structures, and not those methods' own minima or saddles. RPBE has no dispersion term, so can put a state that dispersion binds, as it does a large adsorbed molecule, far too high.", "search": "Each changed surface was searched with the potential PET-MAD-S 1.6, learned from r²SCAN without spin, with D3(BJ) added, in 144 to 576 relaxations from random starts, short hot dynamics, ligands placed anew and hops of anions. Only forms in which every ligand is whole and bonded to the reacting atom, and no other metal atom has moved by over 1.6 Å, were counted. Those counts include a deeper search, from new starts and with more moves of anions, for the surface with 2 H on its Al atom and 2 F fewer and the surface without its Al atom and 3 F. The vacancy was also searched without the limit on moves. More starts were then made from these states' forms and their relatives' (with other ligands, or more or fewer, on this slab or a like one), and most were first relaxed and ranked with a second learned potential. Such a start led DFT to the given form of [the surface without its Al atom and 3 F, with its other metal atoms free to change sites]. This record's counts and times leave out that ranking, and the starts that weren't kept. Molecules' shapes and spins were searched with the learned potential OrbMol-v2. DFT relaxed the lowest one or few of each, and its own lowest is given. A lower form may exist.", "crystal": "The bulk crystal is AlF₃ in the space group R-3c, relaxed in r²SCAN+rVV10, with a 5×5×5 mesh of k-points."}, "known_errors": ["This sort missed our check against the temperatures at which chlorosilanes and TiCl₄ begin to etch fluoride powders, which tests only an order. Over 17 cases, the energy of an atom's whole removal from one flat face in r²SCAN+rVV10 put 28 of 38 like pairs (74%) in the measured order, where the mark was 75% and chance gives 50%. Those cases rest on seven slabs, and no other ligand or sort of surface was tested.", "A search with twice the effort and another seed led DFT to a form of one of the changed surfaces over 0.1 eV lower in 11 of 46 repeated cases (by up to 1.33 eV). Those repeats were made without any deeper search. On halides, slabs with 1.5 to 2.1 times the atoms changed 12 cases' energies by 0.076 eV on average (2.1% of their mean size), and by at most 0.22. VASP, on the same structures and where it found the same total moments, changed 26 cases' energies by 0.035 eV on average (1.3% of their mean size), and by at most 0.18. A finer k-mesh changed 24 cases' energies by 0.007 eV on average (0.2% of their mean size), and by at most 0.08.", "With two or more ligands on the atom, one search alone can miss a far lower form. ", "Molecules and crystals passed our check of the changes between like cases, against measured or tabulated enthalpies, which include the vibrations that these energies lack. r²SCAN+rVV10's mean errors, with their shares of the enthalpies' mean size, were 0.17 eV (5%) for 19 sublimations of halides, 0.10 eV (9%) for 13 gaseous dimers and adducts, 0.31 eV (33%) for 9 gas reactions that each exchange two to four F for Cl (half of it from InF₃ alone) and 0.33 eV (35%) for 4 reactions that form gaseous acetylacetonates. In the first two groups its values mostly lie above the enthalpies. On r²SCAN+rVV10's structures the four shares were 4, 8, 50 and 52% in HSE06-D3(BJ); 11, 10, 39 and 46% in rev-vdW-DF2; 43, 42, 41 and 53% in RPBE; 4, 5, 35 and 24% in ωB97M-V.", "Energies are electronic ones, extrapolated to no smearing, with no zero-point, thermal or entropy terms and no spin–orbit coupling. They hold for this slab and coverage, and the slab's size wasn't varied for this case.", "These are differences between minima. No barrier was calculated, nor any decomposition of the ligands, and each gas is the one written molecule, though some would condense or form larger ones."], "values": [{"quantity": "energy to take up the last ligand from its acid", "definition": "[the surface with 1 H on its Al atom and 1 F fewer] + H₂ → [the surface with 2 H on its Al atom and 2 F fewer] + HF", "eV": {"r²SCAN+rVV10": 2.35, "HSE06-D3(BJ)": 2.06, "rev-vdW-DF2": 2.14, "RPBE": 1.87, "ωB97M-V": 2.25}, "agreement": "The 4 methods with dispersion agree on the sign, and span 0.29 eV, or 12% of r²SCAN+rVV10's value. RPBE, without dispersion, has the same sign as r²SCAN+rVV10."}, {"quantity": "energy for the atom to leave with its ligands", "definition": "[the surface with 2 H on its Al atom and 2 F fewer] → [the surface without its Al atom and 3 F] + AlH₂F", "eV": {"r²SCAN+rVV10": 4.42, "HSE06-D3(BJ)": 4.18, "rev-vdW-DF2": 3.76, "RPBE": 2.61, "ωB97M-V": 4.19}, "agreement": "The 4 methods with dispersion agree on the sign, and span 0.66 eV, or 15% of r²SCAN+rVV10's value. RPBE, without dispersion, has the same sign as r²SCAN+rVV10."}, {"quantity": "energy for the atom to leave as its plain halide", "definition": "[the starting surface] → [the surface without its Al atom and 3 F] + AlF₃", "eV": {"r²SCAN+rVV10": 5.7, "HSE06-D3(BJ)": 5.23, "rev-vdW-DF2": 4.76, "RPBE": 3.24, "ωB97M-V": 5.46}, "agreement": "The 4 methods with dispersion agree on the sign, and span 0.94 eV, or 16% of r²SCAN+rVV10's value. RPBE, without dispersion, has the same sign as r²SCAN+rVV10."}, {"quantity": "energy of the whole removal from this site", "definition": "[the starting surface] + 2 H₂ → [the surface without its Al atom and 3 F] + AlH₂F + 2 HF", "eV": {"r²SCAN+rVV10": 9.16, "HSE06-D3(BJ)": 8.34, "rev-vdW-DF2": 8.04, "RPBE": 6.32, "ωB97M-V": 8.72}, "agreement": "The 4 methods with dispersion agree on the sign, and span 1.12 eV, or 12% of r²SCAN+rVV10's value. RPBE, without dispersion, has the same sign as r²SCAN+rVV10."}, {"quantity": "energy of the vacancy's healing", "definition": "[the surface without its Al atom and 3 F] → [the surface without its Al atom and 3 F, with its other metal atoms free to change sites]", "eV": {"r²SCAN+rVV10": -0.71, "HSE06-D3(BJ)": -0.54, "rev-vdW-DF2": -0.72, "RPBE": -0.78, "ωB97M-V": -0.74}, "agreement": "The 4 methods with dispersion agree on the sign, and span 0.20 eV, or 28% of r²SCAN+rVV10's value. RPBE, without dispersion, has the same sign as r²SCAN+rVV10."}, {"quantity": "energy of the whole removal from the bulk crystal", "definition": "[one Al atom's share of the bulk crystal] + 2 H₂ → AlH₂F + 2 HF", "eV": {"r²SCAN+rVV10": 6.9, "HSE06-D3(BJ)": 6.25, "rev-vdW-DF2": 6.12, "RPBE": 4.9, "ωB97M-V": 6.51}, "agreement": "The 4 methods with dispersion agree on the sign, and span 0.78 eV, or 11% of r²SCAN+rVV10's value. RPBE, without dispersion, has the same sign as r²SCAN+rVV10."}, {"quantity": "dimerisation energy of the product", "definition": "2 AlH₂F → (AlH₂F)₂", "eV": {"r²SCAN+rVV10": -2.07, "HSE06-D3(BJ)": -1.93, "rev-vdW-DF2": -1.78, "RPBE": -1.5, "ωB97M-V": -1.95}, "agreement": "The 4 methods with dispersion agree on the sign, and span 0.29 eV, or 14% of r²SCAN+rVV10's value. RPBE, without dispersion, has the same sign as r²SCAN+rVV10."}, {"quantity": "energy to take up the last ligand from another reagent", "definition": "[the surface with 1 H on its Al atom and 1 F fewer] + SiH₄ → [the surface with 2 H on its Al atom and 2 F fewer] + SiH₃F", "eV": {"r²SCAN+rVV10": 1.19, "HSE06-D3(BJ)": 1.06, "rev-vdW-DF2": 1.04, "RPBE": 0.9, "ωB97M-V": 1.15}, "agreement": "The 4 methods with dispersion agree on the sign, and span 0.15 eV, or 13% of r²SCAN+rVV10's value. RPBE, without dispersion, has the same sign as r²SCAN+rVV10."}, {"quantity": "energy of the whole removal from this site by that reagent", "definition": "[the starting surface] + 2 SiH₄ → [the surface without its Al atom and 3 F] + AlH₂F + 2 SiH₃F", "eV": {"r²SCAN+rVV10": 6.85, "HSE06-D3(BJ)": 6.34, "rev-vdW-DF2": 5.84, "RPBE": 4.38, "ωB97M-V": 6.52}, "agreement": "The 4 methods with dispersion agree on the sign, and span 1.01 eV, or 15% of r²SCAN+rVV10's value. RPBE, without dispersion, has the same sign as r²SCAN+rVV10."}], "notes": ["In the search for the surface with 1 H on its Al atom and 1 F fewer, the learned potential met a form 0.50 eV below its own lowest, in which a ligand was no longer bonded to the reacting atom, and which DFT didn't calculate. That form was passed over, so the state may be metastable.", "In the search for the surface with 2 H on its Al atom and 2 F fewer, the learned potential met a form 1.40 eV below its own lowest, in which a ligand broke up or bonded to another atom than a metal's, and which DFT didn't calculate. That potential is unreliable where electrons pass to such a metal: it put a hydride on ZrF₄ 2.2 eV lower with its H moved to an F, which in r²SCAN+rVV10 is 2.7 eV higher.", "With 2 H, a form with a ligand on a neighbouring atom may lie lower.", "With 2 H, 1 H lies under the surface, and no way there was calculated. So that state's energy isn't that of binding on top.", "The energies of leaving and removal are to the vacancy at the atom's own site. Adding the energy of healing gives them once its neighbours have moved."], "states": {"about": "All of these are r²SCAN+rVV10's, unless a key names another method. An atom's number is its place in the cell, and a bonded neighbour is any atom within about 1.3 times the sum of the covalent radii. A slab's gap and edges are those of the whole thin slab at its k-points, surface states and underside included, so they aren't the material's own. Where a molecule has no bound empty level, its LUMO is a state of its box. The dipole is the whole cell's, and is positive where its positive end is on top. Numbers differ from state to state. Positions are those of the reacting atom, its ligands and their bonded neighbours, or of the atoms around a vacancy, with the vacuum along +z.", "each": [{"state": "the starting surface", "formula": "Al₄₈F₁₄₄", "bonded_neighbours_Å": {"Al16": "F102 1.73, F103 1.75, F101 1.76, F100 1.76, F104 1.76"}, "bonds_that_tie_it_to_the_surface_Å": {"Al16": [1.73, 1.75, 1.76, 1.76, 1.76]}, "bader_charges_e": {"Al16": 2.66}, "gap_eV": {"r²SCAN+rVV10": 6.76, "HSE06-D3(BJ)": 8.2}, "band_edges_from_the_vacuum_eV": {"r²SCAN+rVV10": {"highest_filled": -10.18, "lowest_empty": -3.42}, "HSE06-D3(BJ)": {"highest_filled": -11.37, "lowest_empty": -3.17}}, "dipole_e_Å": 0.0, "positions_Å": "Al16 10.92 3.88 14.53; F100 12.66 4.09 14.42; F101 10.80 5.52 15.13; F102 10.51 4.20 12.88; F103 9.29 3.56 15.10; F104 11.20 2.14 14.41"}, {"state": "the surface with 1 H on its Al atom and 1 F fewer", "formula": "Al₄₈HF₁₄₃", "other_starts_relaxed_by_dft_lie_higher_by_eV": [0.3, 0.37, 0.5], "bonded_neighbours_Å": {"Al16": "H192 1.66, F101 1.74, F100 1.77, F102 1.77, F103 1.77"}, "bonds_that_tie_it_to_the_surface_Å": {"Al16": [1.74, 1.77, 1.77, 1.77]}, "ligands'_bonds_to_metal_atoms_Å": ["H: H192–Al16 1.66, H192–Al45 1.82"], "rise_from_its_starting_place_Å": 0.0, "bader_charges_e": {"Al16": 2.61, "H192": -0.77}, "gap_eV": {"r²SCAN+rVV10": 6.62, "HSE06-D3(BJ)": 7.79}, "dipole_e_Å": 0.01}, {"state": "the surface with 2 H on its Al atom and 2 F fewer", "formula": "Al₄₈H₂F₁₄₂", "other_starts_relaxed_by_dft_lie_higher_by_eV": [0.07, 0.09, 0.16, 0.33], "bonded_neighbours_Å": {"Al16": "H191 1.64, H192 1.67, F99 1.77, F102 1.77, F100 1.78"}, "bonds_that_tie_it_to_the_surface_Å": {"Al16": [1.77, 1.77, 1.78]}, "ligands'_bonds_to_metal_atoms_Å": ["H: H191–Al14 1.73, H191–Al16 1.64", "H: H192–Al16 1.67, H192–Al45 1.81"], "rise_from_its_starting_place_Å": -0.15, "bader_charges_e": {"Al16": 2.56, "H191": -0.78, "H192": -0.77, "sum over the ligands": -1.55}, "gap_eV": {"r²SCAN+rVV10": 6.55, "HSE06-D3(BJ)": 7.64}, "band_edges_from_the_vacuum_eV": {"r²SCAN+rVV10": {"highest_filled": -9.96, "lowest_empty": -3.4}, "HSE06-D3(BJ)": {"highest_filled": -10.8, "lowest_empty": -3.16}}, "dipole_e_Å": -0.05, "positions_Å": "Al14 10.83 3.73 11.17; Al16 11.00 3.86 14.38; Al45 14.39 3.86 14.88; F99 10.85 5.50 15.03; F100 9.35 3.55 14.97; F102 11.26 2.11 14.33; H191 10.58 4.17 12.83; H192 12.66 4.05 14.37"}, {"state": "H₂", "formula": "H₂", "bonded_neighbours_Å": {"H1": "H2 0.74"}, "bader_charges_e": {"H1": 0.0, "H2": 0.0}}, {"state": "HF", "formula": "HF", "bonded_neighbours_Å": {"H1": "F2 0.92"}, "bader_charges_e": {"H1": 0.72, "F2": -0.72}}, {"state": "the surface without its Al atom and 3 F", "formula": "Al₄₇F₁₄₁", "other_starts_relaxed_by_dft_lie_higher_by_eV": [0.11, 0.18, 0.31], "bonded_neighbours_Å": {"F100": "Al14 1.70", "F101": "Al17 1.64", "Al35": "F176 1.64, F146 1.74, F91 1.78, F103 1.85, F141 1.87", "Al15": "F174 1.64, F98 1.77, F97 1.80, F99 1.82, F137 1.84", "Al17": "F101 1.64, F60 1.76, F114 1.81, F64 1.83, F102 1.83", "Al44": "F179 1.64, F171 1.72, F166 1.77, F167 1.85, F172 1.88", "F99": "Al43 1.78, Al15 1.82", "Al43": "F170 1.73, F168 1.75, F172 1.76, F169 1.77, F99 1.78"}, "gap_eV": {"r²SCAN+rVV10": 6.02, "HSE06-D3(BJ)": 7.42}, "dipole_e_Å": 0.46, "positions_Å": "Al15 11.12 7.30 14.75; Al17 10.87 0.34 14.80; Al35 7.53 3.87 14.70; Al43 14.56 7.33 14.50; Al44 14.53 3.80 14.86; F99 12.89 7.02 15.03; F100 10.51 4.28 12.85; F101 11.01 1.89 15.33"}, {"state": "AlH₂F", "formula": "AlH₂F", "bonded_neighbours_Å": {"Al1": "H3 1.57, H2 1.57, F4 1.65"}, "bader_charges_e": {"Al1": 2.37, "H2": -0.74, "H3": -0.74, "F4": -0.89}, "homo_lumo_gap_eV": {"r²SCAN+rVV10": 6.01, "HSE06-D3(BJ)": 6.61}, "positions_Å": "Al1 7.66 8.07 7.95; H2 9.21 8.25 8.05; H3 6.85 7.65 6.67; F4 6.78 8.35 9.32"}, {"state": "AlF₃", "formula": "AlF₃", "bonded_neighbours_Å": {"Al1": "F4 1.63, F3 1.63, F2 1.63"}, "bader_charges_e": {"Al1": 2.6, "F4": -0.87}}, {"state": "the surface without its Al atom and 3 F, with its other metal atoms free to change sites", "formula": "Al₄₇F₁₄₁", "other_starts_relaxed_by_dft_lie_higher_by_eV": [0.34, 0.46, 0.76, 0.89], "bonded_neighbours_Å": {"Al44": "F101 1.77, F100 1.78, F99 1.81, F91 1.90, F102 1.93, F142 1.97", "F102": "Al17 1.89, Al44 1.93", "F99": "Al44 1.81, Al15 1.90", "F100": "Al44 1.78, Al14 1.80", "F101": "Al44 1.77, Al35 1.84", "Al35": "F177 1.63, F175 1.81, F104 1.82, F178 1.83, F101 1.84", "Al16": "F136 1.76, F149 1.78, F105 1.80, F178 1.82, F104 1.82, F103 1.83", "Al33": "F171 1.63, F148 1.77, F147 1.80, F172 1.81, F166 1.89"}, "gap_eV": {"r²SCAN+rVV10": 6.68, "HSE06-D3(BJ)": 8.1}, "dipole_e_Å": 0.27}, {"state": "(AlH₂F)₂", "formula": "Al₂H₄F₂", "bonded_neighbours_Å": {"Al1": "H3 1.57, H2 1.57, F4 1.82, F8 1.82", "Al5": "H6 1.57, H7 1.57, F8 1.82, F4 1.82"}, "bader_charges_e": {"Al1": 2.41, "Al5": 2.41, "H7": -0.75, "F8": -0.92}}, {"state": "SiH₄", "formula": "SiH₄", "bonded_neighbours_Å": {"Si1": "H2 1.48, H4 1.48, H3 1.48, H5 1.48"}, "bader_charges_e": {"Si1": 2.77, "H5": -0.69}}, {"state": "SiH₃F", "formula": "SiH₃F", "bonded_neighbours_Å": {"Si1": "H3 1.48, H2 1.48, H4 1.48, F5 1.60"}, "bader_charges_e": {"Si1": 2.96, "H4": -0.7, "F5": -0.87}}]}, "run_times": ["r²SCAN+rVV10 relaxation in our DFT code, with the learned potential PET-MAD choosing the steps, 19 runs (188 to 192 atoms): 57 to 332 s each on 16 vCPUs (AMD EPYC, AMD EPYC 9755, Intel Xeon, Intel Xeon 6975P-C).", "r²SCAN+rVV10 single point in our DFT code, with a search for lower electronic states, 19 runs (188 to 192 atoms): 75 to 432 s each on 16 vCPUs (AMD EPYC, AMD EPYC 9755, Intel Xeon, Intel Xeon 6975P-C).", "search for low forms with the learned potential PET-MAD and D3(BJ), 5 runs (188 to 192 atoms): 2,957 to 7,490 s each on 16 vCPUs (AMD EPYC).", "search for low forms with the learned potential PET-MAD and D3(BJ), 3 runs (188 to 192 atoms): 2,976 to 3,801 s each on 32 vCPUs (AMD EPYC).", "rev-vdW-DF2 single point in our DFT code, with a search for lower electronic states, 5 runs (188 to 192 atoms): 57 to 199 s each on 16 vCPUs (AMD EPYC, AMD EPYC 9755, Intel Xeon).", "RPBE single point in our DFT code, with a search for lower electronic states, 5 runs (188 to 192 atoms): 40 to 109 s each on 16 vCPUs (AMD EPYC, AMD EPYC 9755, Intel Xeon).", "HSE06-D3(BJ) single point in our DFT code, with a search for lower electronic states, 2 runs (188 to 192 atoms): 16 to 24 s each on one H200.", "ωB97M-V single point in our DFT code, with a search for lower electronic states, 2 runs (188 to 192 atoms): 45 to 52 s each on one H200.", "HSE06-D3(BJ) single point in our DFT code, with a search for lower electronic states, 2 runs (192 atoms): 804 to 865 s each on 16 vCPUs (AMD EPYC, Intel Xeon).", "a run of our DFT code that needed more memory, 2 runs (192 atoms): 504 to 1,276 s each on 16 vCPUs (AMD EPYC, Intel Xeon).", "ωB97M-V single point in our DFT code, with a search for lower electronic states, 2 runs (192 atoms): 2,230 to 2,423 s each on 32 vCPUs (AMD EPYC 9755, Intel Xeon).", "search for a molecule's low forms with the learned potential OrbMol-v2, 7 runs (2 to 7 atoms): 13 to 26 s each on 8 vCPUs (AMD EPYC).", "r²SCAN+rVV10 relaxation of a molecule in our DFT code, with the learned potential OrbMol-v2 choosing the steps, 7 runs (2 to 8 atoms): 10 to 37 s each on 16 vCPUs (AMD EPYC, Intel Xeon).", "r²SCAN+rVV10 single point of a molecule in our DFT code, with a search for lower electronic states, 7 runs (2 to 8 atoms): 29 to 121 s each on 8 vCPUs (AMD EPYC, Intel Xeon).", "rev-vdW-DF2 single point of a molecule in our DFT code, with a search for lower electronic states, 7 runs (2 to 8 atoms): 16 to 53 s each on 8 vCPUs (AMD EPYC, Intel Xeon).", "RPBE single point of a molecule in our DFT code, with a search for lower electronic states, 7 runs (2 to 8 atoms): 8 to 23 s each on 8 vCPUs (AMD EPYC, Intel Xeon).", "HSE06-D3(BJ) single point of a molecule in our DFT code, with a search for lower electronic states, 7 runs (2 to 8 atoms): 19 to 56 s each on 8 vCPUs (AMD EPYC, Intel Xeon).", "ωB97M-V single point of a molecule in our DFT code, with a search for lower electronic states, 6 runs (2 to 5 atoms): 63 to 215 s each on 8 vCPUs (AMD EPYC, Intel Xeon).", "HSE06-D3(BJ) single point in our DFT code, with a search for lower electronic states (188 atoms): 29 s on one H100.", "ωB97M-V single point in our DFT code, with a search for lower electronic states (188 atoms): 46 s on one H100.", "a run of our DFT code that needed more memory (8 atoms): 118 s on 8 vCPUs (Intel Xeon).", "ωB97M-V single point of a molecule in our DFT code, with a search for lower electronic states (8 atoms): 86 s on 16 vCPUs (AMD EPYC).", "r²SCAN+rVV10 single point of the bulk crystal in our DFT code, with a search for lower electronic states (8 atoms): 4 s on 16 vCPUs (AMD EPYC).", "rev-vdW-DF2 single point of the bulk crystal in our DFT code, with a search for lower electronic states (8 atoms): 4 s on 16 vCPUs (AMD EPYC).", "RPBE single point of the bulk crystal in our DFT code, with a search for lower electronic states (8 atoms): 3 s on 16 vCPUs (AMD EPYC).", "HSE06-D3(BJ) single point of the bulk crystal in our DFT code, with a search for lower electronic states (8 atoms): 42 s on 16 vCPUs (AMD EPYC).", "ωB97M-V single point of the bulk crystal in our DFT code, with a search for lower electronic states (8 atoms): 23 s on one H200."]}